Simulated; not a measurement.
{"formula": "C6H18Cl4MnN2", "space_group": "P2_1/c", "property": "magnetocrystalline anisotropy and orbital moments", "method": {"name": "r²SCAN with spin–orbit coupling, in the projected form, by second variation, without the spins' canting", "program": "dft", "known_error": "On insulators with first-row d³ or high-spin d⁵ ions in our tests, it missed the measured anisotropy by up to 0.35 meV per magnetic atom. On eight of those in the DFT code, second variation missed by up to 0.13 meV, which was half of that crystal's measured value, and gave the wrong sign for one with a tiny anisotropy. r²SCAN has no unique form for spins that can tilt. On 60 random magnets with small cells, in the DFT code but with older PAW data and coarser k-meshes, the spin–orbit part in its multicollinear form, which we trust less, differed from the projected form's by a median of 21%, and had the other sign for 6."}, "notes": ["These values belong to the calculated collinear order, which may well not be the real one, and another order would have others.", "In the calculated order, spins are opposed in all of the Mn–Mn pairs at 5.05 Å and in none at 7.04 Å. The real crystal's pattern can be another.", "The anisotropy is for 0 K, and includes the dipolar energy. We haven't tested the orbital moments against measurements.", "The remaining notes are on the crystal's structure and ground state.", "Without a U, the gap in r²SCAN+rVV10 of a compound with moments on an open d shell can be several times too narrow.", "r²SCAN+rVV10 can choose the wrong magnetic order, or give one to a crystal that really has none."], "caution": "Some of these results are doubtful; see the notes after them.", "structure": {"cell": {"a": 13.381, "b": 7.234, "c": 7.036, "beta": 92.97}, "sites": [["N", "4e", 0.1715, 0.0171, 0.4938], ["H", "4e", 0.1134, 0.5515, 0.0542], ["H", "4e", 0.1614, 0.0088, 0.3478], ["H", "4e", 0.1679, 0.156, 0.528], ["H", "4e", 0.267, 0.7102, 0.0196], ["H", "4e", 0.2736, 0.5553, 0.2146], ["H", "4e", 0.3475, 0.028, 0.3184], ["H", "4e", 0.3532, 0.1828, 0.5115], ["H", "4e", 0.4566, 0.695, 0.0096], ["H", "4e", 0.4638, 0.5367, 0.1991], ["Mn", "2a", 0, 0, 0], ["C", "4e", 0.2693, 0.5644, 0.0596], ["C", "4e", 0.3557, 0.0359, 0.4739], ["C", "4e", 0.4556, 0.5469, 0.0434], ["Cl", "4e", 0.0192, 0.7287, 0.2308], ["Cl", "4e", 0.1842, 0.0447, 0.0311]], "relaxed_in": "r²SCAN+rVV10", "starting_structure": "a measured one from the Crystallography Open Database"}, "values": {"anisotropy_constant_MJ_per_m3": 0.0046, "anisotropy_energy_meV_per_magnetic_atom": 0.0098, "easy_axis": "[1 0 −1]", "direction_is_clear_of_the_known_error": false, "orbital_moments_μB": {"spins along [1 0 −1]": {"Mn": 0.005}, "spins along b": {"Mn": 0.005}}}, "ground_state": {"method": "r²SCAN+rVV10", "program": "dft", "energy_above_hull_meV_per_atom": 47, "magnetic_order": "antiferromagnetic"}, "notes_on_the_results": {"notes": ["Spin–orbit coupling is added to the collinear state by second variation. In r²SCAN the spin moments within atomic spheres are Mn ±4.39 μB. Without spin–orbit coupling, and on a rough k-mesh, the gap is about 3.7 eV.", "The easiest direction comes out as [1 0 −1]. Spins along b cost 0.0098 meV per magnetic atom more, and along [0.30 0 1], the hardest, 0.0101. The barrier between the first two is K = 0.0046 MJ/m³. K is less than semilocal functionals usually miss by in an insulator, so which direction is easier isn't settled.", "In meV per magnetic atom, the energy along b less that along [1 0 −1] is made of −0.0079 from spin–orbit coupling in second variation and +0.0177 from the dipolar fields between the atoms (without a sample's shape). Half the change in each element's spin–orbit energy is N +0.0000, H +0.0000, Mn −0.0018, C +0.0000, Cl −0.0059. That splits what two elements cause together equally between them, and would add up to the first part if second order were exact.", "Orbital moments are means over a site's atoms, projected on orthogonalised (Löwdin) atomic orbitals, in second variation, and positive where parallel to the atom's spin.", "The dipolar part is summed over the spin density of the run without spin–orbit coupling. It leaves out each atom's field on itself, taking an atom to be all the points that lie nearest to it.", "In its projected form, r²SCAN sees the spin density only along the direction that is being tested, so a tilt of the spins away from that direction has no exchange field. Symmetry lets the spins cant when they lie along some of these directions. The projected form leaves out the energy of that canting, which can exceed the whole anisotropy, and reverse its sign. Second variation in the multicollinear form, which includes canting but can also give an ion a false anisotropy, above all one of spin ½, would make the whole energy along b less that along [1 0 −1] +0.0135 meV per magnetic atom, in place of +0.0098.", "The finest k-mesh has 144 points, with a smearing of 0.05 eV. The directions are compared by their free energies at that smearing. The PAW data and the cutoff, of 561 eV, are the defaults of the DFT code."]}, "run_times": {"this_property": ["r²SCAN single point (62 atoms, 18 k-points, spin-polarised): 17 s on 8 vCPUs (Intel Xeon).", "NumPy and SciPy, dipolar sum over the spin density: 48 s on 8 vCPUs (Intel Xeon).", "r²SCAN single point with force-theorem magnetic anisotropy, continued from the converged state, 3 runs (62 atoms, 18 k-points, spin-polarised): from 77 s to 5.3 min (144-point k-mesh for the non-self-consistent bands) on 8 vCPUs (Intel Xeon), summing to 10 min.", "Together these used 90 vCPU-minutes."]}}